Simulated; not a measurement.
{"formula": "MnPaPu2O8", "space_group": "P-1", "property": "magnetic ground state among collinear orders", "method": {"name": "r²SCAN", "program": "dft", "known_error": "On compounds of Ce, Yb and the actinides in our tests, it told rightly whether a magnet has a net moment or is an antiferromagnet in 29 of 41, and gave moments to 30 of 43 that have no magnetic order."}, "notes": ["The moments are spins alone, and a site's is that within a sphere whose radius is about 0.4 of its atom's shortest bond.", "A label such as Pu1 counts that element's sites, in the structure's order.", "The values with spin–orbit coupling rest on a further run, with no atom moved and the spins started along c. All the others leave it out. A small change in an actinide's spin doesn't show that the coupling matters little.", "Few compounds of Pa have been made, so a missing competing phase is likelier than usual.", "A partly filled 5f shell has several states in r²SCAN, and a calculation can end in one that is up to 0.1 eV per atom above the lowest, with another gap and another ranking of the magnetic orders. An order of the 5f electrons can distort a crystal far more here than it really does: in our tests it strained a cubic one by 3.5%.", "The moments on plutonium are the spins alone, without the orbital moment, which opposes the spin and is usually as large or larger. The real moments on plutonium, and their order, may be quite different, or they may vanish.", "r²SCAN puts the filled 5f levels of plutonium too high and the empty ones too low, so the real gap may be much wider than r²SCAN's, as it was by 1.5 to 2 eV in our tests of three dioxides."], "caution": "Some of these results are doubtful; see the notes after them.", "structure": {"cell": {"a": 5.294, "b": 7.609, "c": 7.645, "alpha": 89.88, "beta": 85.95, "gamma": 84.09}, "sites": [["Mn", "2i", 0.0136, 0.4988, 0.272], ["Pa", "2i", 0.0016, 0.9975, 0.7531], ["Pu", "2i", 0.4682, 0.2647, 0.0011], ["Pu", "2i", 0.4754, 0.2603, 0.5], ["O", "2i", 0.1877, 0.2822, 0.7597], ["O", "2i", 0.1891, 0.2626, 0.27], ["O", "2i", 0.2383, 0.5291, 0.5232], ["O", "2i", 0.2395, 0.0187, 0.9989], ["O", "2i", 0.2437, 0.0134, 0.5152], ["O", "2i", 0.2514, 0.525, 0.071], ["O", "2i", 0.3016, 0.774, 0.7639], ["O", "2i", 0.3112, 0.801, 0.2581]], "relaxed_in": "r²SCAN", "starting_structure": "a calculated one from the Alexandria database"}, "values": {"magnetic_order": "ferromagnetic", "kind_of_order_is_decided_in_this_method": true, "net_moment_μB_per_formula_unit": 12.0, "magnetisation_T": 0.92, "site_moments_μB": {"Mn": 3.3, "Pa": 0.04, "Pu1": 3.56, "Pu2": 3.59, "O6": -0.04}, "with_spin_orbit": {"sizes_of_spin_moments_μB": {"Mn": 3.3, "Pu": 3.41}, "net_spin_moment_μB_per_formula_unit": 11.7}, "without_it_on_the_same_k_points": {"sizes_of_spin_moments_μB": {"Mn": 3.3, "Pu": 3.58}, "net_spin_moment_μB_per_formula_unit": 12.0}}, "ground_state": {"method": "r²SCAN", "program": "dft", "energy_above_hull_meV_per_atom": 64}, "notes_on_the_results": {"notes": ["By their coarse meshes of k-points, the list's energies can be several meV off.", "The runs in the list of orders had another structure, spin state or filling of the orbitals than the ground state, so their energies don't measure the coupling of its spins.", "The crystal's relaxation began in space group Cmmm with 12 atoms in the primitive cell, and didn't keep that symmetry.", "This is the lowest state found from 26 collinear starts. The list's distances and energies, per Mn or Pu atom, are from rougher runs with fewer k-points, on one structure from earlier in the search, far from the final one. With the two compared states relaxed and with the full k-points, the best other state (spins opposed in half of the Pu–Pu pairs at 3.61 Å, 1/4 of Mn–Pu at 3.63 Å, 1/4 at 3.83 Å and half of Pu–Pu at 3.99 Å) lies 1.6 meV per Mn or Pu atom higher. The list leaves out further states, from +24 up.", "Parallel spins gain 549 meV per Mn or Pu atom by a distortion that changes the crystal's symmetry, to which an opposed order led, and the comparison allows for that. Much of that gain may come from another filling of the f orbitals, and not from the atoms' moves."]}}